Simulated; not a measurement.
{"formula": "PtIn8O8", "space_group": "Fm-3m", "property": "dielectric response", "method": {"name": "r²SCAN perturbation theory, at 0 K", "program": "dft", "known_error": "In our tests against measurements, in r²SCAN, electronic permittivities over 5, in transition metals' compounds, were typically 16% too high (12 crystals), and static ones under 20 in those compounds were 13% off (10, mostly measured at room temperature)."}, "notes": ["In our tests on crystals that have gaps under 1.5 eV and no Pb or Bi, the electronic permittivity was up to 40% off.", "The indices and the reflectance, at normal incidence, hold well below the gap and above the vibrations, and the polarisability is by Clausius and Mossotti's relation.", "Tensors have x along a and y in the plane of a and b, and a Born tensor is that of the atom at its site's listed position, with a row for each direction of the field. An element's sites are numbered in the structure's order.", "The listed frequencies are harmonic, at Γ and transverse, with each degenerate set given once. Stability away from Γ wasn't calculated.", "The values leave out spin–orbit coupling.", "The remaining notes are on the crystal's structure and ground state.", "The gap of an oxide of Zn, Cd, In or tetravalent Sn in r²SCAN is often half the real one."], "caution": "Some of these results are doubtful; see the notes after them.", "values": {"static_permittivity": 14.4, "electronic_permittivity": 6.94, "ionic_permittivity": 7.46, "refractive_index": 2.63, "principal_refractive_indices": [2.633, 2.633, 2.633], "birefringence": 0.0, "reflectance_below_the_gap": 0.202, "electronic_polarisability_Å3_per_formula_unit": 42.8, "static_permittivity_tensor": [[14.4, 0, 0], [0, 14.4, 0], [0, 0, 14.4]], "electronic_permittivity_tensor": [[6.94, 0, 0], [0, 6.94, 0], [0, 0, 6.94]], "born_charges_e": [{"site": "Pt", "mean": -2.4}, {"site": "In1", "mean": 3.17}, {"site": "In2", "mean": 3.03, "tensor": [[3.52, 0, 0], [0, 2.78, 0], [0, 0, 2.78]]}, {"site": "O", "mean": -2.77, "tensor": [[-2.77, 0.24, 0.24], [0.24, -2.77, 0.24], [0.24, 0.24, -2.77]]}], "infrared_active_frequencies_cm-1": [106, 181, 218, 346, 559], "permittivity_that_each_adds": [0.38, 0.47, 0.0, 6.49, 0.12], "other_optical_frequencies_cm-1": [76, 85, 112, 159, 202, 236, 282, 298, 386, 405, 459, 503, 541, 626], "highest_polar_longitudinal_frequency_cm-1": 570}, "structure": {"cell": {"a": 10.257}, "sites": [["Pt", "4a", 0, 0, 0], ["In", "8c", 0.25, 0.25, 0.25], ["In", "24e", 0.2559, 0, 0], ["O", "32f", 0.3662, 0.3662, 0.3662]], "relaxed_in": "r²SCAN", "starting_structure": "a guess, made by putting other elements into another crystal's structure, and relaxing or resizing it with learned potentials"}, "ground_state": {"method": "r²SCAN", "program": "dft", "energy_above_hull_meV_per_atom": 0, "magnetic_order": "none"}, "notes_on_the_results": {"notes": ["The k-mesh may be coarse for the vibrations. It wasn't refined further, since a small error in their forces would change the static permittivity by under 4%.", "The least direct gap is only 1.17 eV in r²SCAN, whose gaps are usually too narrow, so the electronic permittivity and the figures that grow with it may be too large. In our tests r²SCAN's ε∞ was 7% above measurement in GaAs, but 29% in Cu₂O, whose band edge has d states.", "Of the 7.46 that the ions add to the mean permittivity, 6.49 comes from the vibration at 346 cm⁻¹ (kinetic energy 89% O and 11% In). The lowest vibration that adds 0.1 or more is at 106 cm⁻¹ (60% In and 37% Pt), and adds 0.38. The polar vibrations' mean frequency, weighted by what each adds and taken over inverse squares, is 270 cm⁻¹.", "The lowest optical vibration's kinetic energy is 91% In, and the highest one's 100% O.", "The structure's symmetry forbids piezoelectricity."]}, "run_times": {"this_property": ["r²SCAN DFPT Γ-point phonons, permittivity and Born charges with their ground state (17 atoms, 5×5×5 k-mesh, 7×7×7 k-mesh for the density and further k-points of its own for the field's response): 98 s on 16 vCPUs (AMD EPYC)."]}}